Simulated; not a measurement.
{"formula": "MgSn2Se4", "space_group": "C2", "property": "spin–orbit splittings at the band edges", "method": {"name": "r²SCAN with spin–orbit coupling", "program": "dft", "known_error": "In our tests on 11 semiconductors with no atom heavier than tellurium, r²SCAN's split-off energies were typically 5% under the measured ones (in Carrier and Wei, arXiv:cond-mat/0403409), while its gaps are usually too narrow, and its spin splittings have had only one test against measurement (Sakano et al., arXiv:1205.3005)."}, "notes": ["The bands, and so the gap, were made self-consistent with spin–orbit coupling, with no atom moved.", "Coordinates of k are in the reciprocal axes of the conventional cell."], "caution": "The crystal's structure or ground state is in some doubt; see the notes after the results.", "values": {"r²SCAN_gap_without_the_coupling_eV": 0.88, "r²SCAN_gap_with_the_coupling_eV": 0.86, "valence_top_at": "near k = (0.01, 1, −0.2)", "conduction_bottom_at": "zone-boundary point k = (0, 0, 0.5)", "valence_spin_splitting_meV": 34, "conduction_spin_splitting_meV": 0, "conduction_spin_splitting_coefficient_α_eV_Å": 0.06}, "structure": {"cell": {"a": 8.524, "b": 9.192, "c": 6.537, "beta": 126.54}, "sites": [["Mg", "2a", 0, 0, 0], ["Sn", "2a", 0, 0.444, 0], ["Sn", "2b", 0, 0.7532, 0.5], ["Se", "4c", 0.223, 0.6526, 0.9591], ["Se", "4c", 0.2285, 0.8954, 0.4506]], "relaxed_in": "r²SCAN+rVV10", "starting_structure": "a calculated one from the Alexandria database"}, "ground_state": {"method": "r²SCAN+rVV10", "program": "dft", "energy_above_hull_meV_per_atom": 130, "magnetic_order": "none"}, "notes_on_the_results": {"notes": ["Without the coupling, neither edge is a threefold level that lies clear of the other bands, so no split-off energy is given.", "Spins at the valence edge: the band's two branches lie 34 meV apart, with their spins roughly along [2 0 1]. The edge is a valley away from the k-points at which time reversal makes them meet, so it has no linear coefficient. Of such points the band comes nearest to the edge at the zone-boundary point k = (0, 1, 0), 47 meV lower, near which its branches part by 2αk, with α of 0.21 eV Å along [0 1 0], 0.10 along [1 0 3], and next to nothing at right angles to both.", "Spins at the conduction edge: the band's two branches lie within 1 meV of each other. Near the zone-boundary point k = (0, 0, 0.5) they part by 2αk, with a linear coefficient α of 0.06 eV Å roughly along [0 0 1] and next to nothing across it. The spins keep mostly to one axis, roughly along [2 0 3]. Their component along it makes up 91% of their squared length, with each direction of k weighted by its splitting squared. Rashba's pattern makes up 24% of the spins' squared length, with the same weights.", "The remaining notes are on the crystal's structure and ground state.", "At its size, the gap in r²SCAN+rVV10 is typically 20 to 40% too narrow, by our tests, and can be under half the real one."]}, "run_times": {"this_property": ["r²SCAN single point, 2 runs (7 atoms): 11 s (48 k-points) and 24 s (192 k-points) on 4 vCPUs (AMD EPYC).", "r²SCAN single point with band energies (7 atoms, 5×5×5 k-mesh, bands at 186 k-points): 21 s on 16 vCPUs (AMD EPYC).", "r²SCAN single point with band energies, 2 runs (7 atoms, 5×5×5 k-mesh): 20 s (bands at 10 k-points) and 25 s (bands at 39 k-points) on 4 vCPUs (AMD EPYC).", "r²SCAN+SOC single point with band energies (7 atoms, 80 k-points, with a search for the band edges over many further k-points): 30 s on 16 vCPUs (AMD EPYC).", "Together these used 19 vCPU-minutes."]}}